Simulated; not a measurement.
{"formula": "Ni14AlGe", "space_group": "P4/mmm", "property": "electric field gradients and quadrupole couplings", "method": {"name": "r²SCAN", "program": "our DFT code", "known_error": "In our tests on 74 crystals, none a known magnet or with a U, 83 quadrupole couplings lay typically 10% from the measured ones, but small ones can be far off, and in four salts with nearly degenerate d orbitals Fe's Mössbauer splittings were mostly 1.6 to 3 times too large."}, "notes": ["The gradients are for atoms at rest. Vzz is the tensor's principal value of largest size. A coupling is the size of eQVzz/h, for the isotope's tabulated quadrupole moment Q (Stone, IAEA, INDC(NDS)-0833, 2021). A site's number counts its element's sites in the structure's order.", "The gradients are those of the magnetic state, whose order, uneven filling of the orbitals or slight distortion can give a site a gradient or an asymmetry that the structure's symmetry forbids. Where it makes a site's atoms differ, the largest is given. An NQR line leaves out the hyperfine field of that order, which would split it.", "The remaining notes are on the crystal's structure and ground state.", "r²SCAN can give a metal moments that are too large, or that the real one lacks, and can choose the wrong order."], "caution": "Some of these results are doubtful; see the notes after them.", "structure": {"cell": {"a": 4.969, "c": 6.995}, "sites": [["Ni", "1a", 0, 0, 0], ["Ni", "1c", 0.5, 0.5, 0], ["Ni", "2e", 0, 0.5, 0.5], ["Ni", "2f", 0, 0.5, 0], ["Ni", "8r", 0.25, 0.25, 0.2452], ["Al", "1b", 0, 0, 0.5], ["Ge", "1d", 0.5, 0.5, 0.5]], "relaxed_in": "r²SCAN", "starting_structure": "a calculated one from the Alexandria database"}, "values": {"sites": {"Ni1": {"Vzz_1e21_V_per_m2": 1.64, "asymmetry": 0.0, "isotope": "61Ni", "quadrupole_coupling_size_MHz": 6.41, "highest_NQR_line_MHz": 3.21}, "Ni2": {"Vzz_1e21_V_per_m2": 1.82, "asymmetry": 0.0, "isotope": "61Ni", "quadrupole_coupling_size_MHz": 7.13, "highest_NQR_line_MHz": 3.57}, "Ni3": {"Vzz_1e21_V_per_m2": -2.28, "asymmetry": 0.54, "isotope": "61Ni", "quadrupole_coupling_size_MHz": 8.94, "highest_NQR_line_MHz": 4.68}, "Ni4": {"Vzz_1e21_V_per_m2": 1.16, "asymmetry": 0.1, "isotope": "61Ni", "quadrupole_coupling_size_MHz": 4.55, "highest_NQR_line_MHz": 2.28}, "Ni5": {"Vzz_1e21_V_per_m2": 0.67, "asymmetry": 0.09, "isotope": "61Ni", "quadrupole_coupling_size_MHz": 2.63, "highest_NQR_line_MHz": 1.32}, "Al": {"Vzz_1e21_V_per_m2": -0.17, "asymmetry": 0.0, "Vzz_axis": "along c", "isotope": "27Al", "quadrupole_coupling_size_MHz": 0.608, "highest_NQR_line_MHz": 0.182}, "Ge": {"Vzz_1e21_V_per_m2": null}}}, "ground_state": {"method": "r²SCAN", "program": "our DFT code", "energy_above_hull_meV_per_atom": 31, "magnetic_order": "ferromagnetic"}, "notes_on_the_results": {"notes": ["In 10²¹ V/m², Vzz comes out as −0.25 (asymmetry 0.00) at Ge. That isn't given as a value, since it changes much with the k-points.", "At Al, a coarser mesh of k-points changes the gradient by 7%.", "By Löwdin's projections, Al's p orbital along the axis of Vzz holds 0.92 electrons, and the two across it 0.87 each on average. These counts move charge from anions to cations, so they compare only between sites with like neighbours, and to about 0.03 electron. In our tests an imbalance of under 0.2 electron followed the gradient poorly.", "The gradient at Ni1, Ni2, Ni3, Ni4 and Ni5 is less sure than the known error says. In our repeats of gradients over 0.3 × 10²¹ V/m² that passed our other checks, our DFT code's and VASP's sizes differed by over a quarter at 17 of 48 sites of Ni and 12 of 44 of Ir, against 4% of all others.", "At Ni1, Ni2, Ni3, Ni4 and Ni5, a coarser mesh of k-points may change the gradient by up to a quarter, or by 0.04 × 10²¹ V/m² where it is small."]}, "run_times": {"this_property": ["Our DFT code, r²SCAN single point with electric field gradients, 2 runs (16 atoms, spin-polarised): 58 s (1,134 k-points) and 81 s (490 k-points) on 16 vCPUs.", "Our DFT code, r²SCAN single point (16 atoms, 1,200 k-points, spin-polarised): 3.5 min on 16 vCPUs (Intel Xeon).", "Together these used 93 vCPU-minutes."]}}